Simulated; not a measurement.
{"material": "amorphous SiO₂/largely crystalline HfO₂ with an oxide layer of 50% W and 50% Zr, at 10.9×10¹⁴ cations/cm²", "family": "thinner and thicker dipole layers between amorphous silica and largely crystalline hafnia", "design": {"dopant": "Zr", "codopant": "W", "share": 50, "cations": 12}, "added_cations_1e14_per_cm2": {"W": 5.44, "Zr": 5.44}, "method": "Learned potentials made this structure. NEP89 quenched the two films, and PET-MAD relaxed them, and then, with every mass set to 25 u, melted the middle of the stack at 5000 K, held it at 3200 K for 4.5 ps, cooled it to 1400 K in 9 ps and then to 100 K, and relaxed it. r²SCAN at 500 eV (PAW, Γ point, dipole correction) then relaxed it for up to 12 steps, towards 0.12 eV/Å. Atoms tagged 0 stayed where the potentials put them, and those tagged 2 moved as one body. The undoped stacks' and crystalline oxides' values were calculated beforehand in the DFT code, with the same PAW files. A threshold shift is the vacuum step of a blank, which is the same stack with a layer of HfO₂, less this stack's. The blank's layer has as many cations as this one. What HSE06 adds to the blank is taken from a blank with eight. No cell was tested for whether bonds still join the silica to the hafnia.", "check_against_measurements": "At this dose the method failed its check. With La, Al and Y, mean shifts from the blank were 0.37 V off, where predicting no shift gives 0.29, though the three came out in the measured order. From the stack with no layer, which wasn't the check's zero, they were 0.20 V off. The measured values were interpolated or scaled from other doses, and the other elements and quantities are unchecked at this one. No measured shift was compared for W. No measured shift was compared for Zr.", "limits": "There is no silicon channel, gate metal or fixed charge, and the layer was put at the interface by hand. The potentials have no explicit long-range electrostatics. PET-MAD's energies favour large dipoles more than r²SCAN's do, so it probably exaggerates differences between layers. The slab's free faces can set its gap. The melt's height is fixed by an assumed volume for each oxide, which the added thickness mostly repeats.", "note": "This is one small glass. Its step scatters from glass to glass by 0.6 to 1.2 V, depending on the layer, so only the mean of many is a prediction. A state's shares are as the DFT code divides it among the atoms, and another division would give other shares.", "zero_of_the_shifts": "The blank only adds HfO₂ to HfO₂, which should shift nothing, yet its vacuum step lies 0.41 ± 0.05 V from that of the stack with no layer, for an unknown cause. So the zero of these shifts is unsure by about that much, and those from the blank were mostly more negative than the measured ones. This layer's mean shift is negative from the blank and positive from the stack with no layer, so the calculation doesn't show which way it moves a threshold.", "threshold_shift_of_all_cells_V": {"mean": -0.16, "standard_error": 0.068, "cells": 128, "mean_from_the_stack_with_no_layer": 0.25}, "r2SCAN": {"vacuum_step_hafnia_less_silica_eV": -1.272, "slab_gap_eV": 3.273, "highest_filled_state_shares": {"Si": 0.0, "O": 0.96, "Hf": 0.04, "Zr": 0.0, "W": 0.0}, "lowest_empty_state_shares": {"Si": 0.0, "O": 0.36, "Hf": 0.06, "Zr": 0.04, "W": 0.54}, "threshold_shift_V": -0.352, "largest_force_left_eV_per_angstrom": 0.895, "dopants": {"W": {"effective_coordination_number": 4.09, "oxygen_bond_angstrom": 1.803, "share_of_its_oxygens_on_Si": 0.15, "share_of_its_oxygens_on_Hf": 0.38}, "Zr": {"effective_coordination_number": 5.68, "oxygen_bond_angstrom": 2.103, "share_of_its_oxygens_on_Si": 0.19, "share_of_its_oxygens_on_Hf": 0.58}}, "Si_O_Si_bridges": 42, "oxygens_on_one_Si": 12, "O_O_bonds": 0}, "structure_from_the_learned_potentials": {"cell_angstrom": [10.5, 10.5, 32.0], "elements": "Si Si O O O O Si Si O Si Si Si O O Si O O O O O Si Si Si O Si Si O O Si Si O Si O O O O O Si Si O O O O O O O O O O O Si O Si O O O Si O O O Si O O O O O O O O Si Si O O O O O Hf Hf Hf O O O Hf O O O O O Hf O Hf O Hf O O O O Hf O O Hf O Hf Hf Hf O O Hf Hf O Hf O O O O O Hf O O O O O Hf Hf Hf O Hf O Hf O O O O O O Hf O O O O O Hf O Hf O O O O Zr O O O W W W W O Zr Zr O O O O O O O O O O O O O Zr O O Zr O W O O O W O O O Zr", "tags": "111011101000100000101010100111110001000011100110010010100101111001100101112111111212122221212121122212221112112222121112212121122211112222221121111111111111111111111111111111111111111111", "positions_angstrom": [[3.799, 2.824, 12.291], [8.059, 1.085, 9.289], [1.89, 5.647, 9.729], [2.651, 1.291, 7.377], [6.254, 2.214, 14.132], [7.97, 1.659, 12.296], [6.398, 1.465, 12.638], [8.625, 1.405, 6.268], [6.654, 8.006, 13.045], [2.862, 2.906, 7.308], [1.826, 6.92, 8.66], [10.411, 3.842, 6.218], [3.33, 9.037, 11.517], [6.499, 3.457, 7.541], [7.624, 4.631, 7.585], [4.256, 3.054, 6.386], [7.015, 5.874, 6.761], [8.949, 10.359, 5.845], [6.169, 10.386, 12.269], [7.37, 8.236, 5.719], [9.163, 0.64, 11.856], [3.783, 0.12, 7.415], [2.362, 4.124, 10.064], [3.461, 9.398, 6.384], [7.157, 9.074, 11.979], [7.291, 8.768, 8.926], [8.755, 1.414, 7.911], [7.118, 4.386, 11.756], [8.611, 4.628, 12.496], [7.893, 3.914, 10.385], [8.892, 3.639, 13.725], [1.372, 1.547, 11.243], [2.096, 7.242, 5.514], [6.136, 8.044, 8.036], [7.091, 1.838, 5.782], [0.128, 1.206, 12.244], [9.135, 4.276, 7.131], [0.604, 6.722, 6.002], [6.324, 7.329, 6.572], [3.176, 3.6, 8.766], [2.646, 1.7, 12.235], [8.677, 9.656, 12.301], [7.414, 2.452, 9.867], [7.843, 4.937, 9.149], [9.776, 2.42, 5.636], [7.24, 8.321, 10.501], [1.717, 8.298, 9.51], [1.421, 3.504, 6.801], [3.222, 7.095, 7.837], [9.367, 4.089, 11.124], [3.409, 7.758, 6.359], [8.639, 8.682, 7.967], [10.129, 6.384, 16.562], [4.869, 7.239, 5.85], [1.699, 0.284, 10.291], [10.0, 7.893, 5.737], [8.78, 8.806, 6.318], [5.224, 2.232, 11.816], [7.026, 10.352, 9.174], [10.074, 7.912, 17.157], [9.578, 2.787, 14.879], [8.823, 5.956, 15.775], [1.259, 2.945, 10.396], [5.224, 0.85, 7.19], [3.758, 9.966, 8.876], [8.812, 6.136, 12.971], [3.365, 4.09, 11.365], [0.204, 5.249, 5.381], [0.657, 6.54, 7.619], [2.675, 9.514, 10.051], [5.748, 2.313, 6.669], [9.264, 0.625, 10.244], [6.181, 2.466, 22.919], [3.701, 9.597, 22.837], [7.898, 2.528, 26.613], [8.924, 9.466, 22.267], [7.46, 5.936, 21.293], [4.898, 4.274, 22.542], [5.033, 0.666, 22.44], [6.416, 7.774, 21.054], [4.254, 10.142, 17.568], [2.648, 6.032, 26.607], [10.033, 7.744, 22.519], [10.34, 2.53, 26.556], [9.491, 9.469, 19.403], [7.9, 6.026, 26.608], [2.641, 9.531, 26.611], [10.293, 7.783, 24.6], [9.044, 7.779, 26.186], [0.896, 7.975, 20.966], [6.457, 9.527, 25.086], [0.663, 4.68, 20.852], [9.045, 0.776, 26.188], [1.007, 6.148, 22.901], [7.571, 4.274, 24.797], [3.446, 7.91, 20.971], [8.625, 4.291, 20.869], [3.792, 0.779, 26.186], [5.044, 0.778, 24.602], [7.573, 0.775, 24.8], [2.927, 6.382, 16.307], [5.044, 7.777, 24.599], [3.792, 7.78, 26.183], [3.794, 4.28, 26.188], [2.297, 9.566, 21.427], [6.453, 0.608, 20.96], [3.044, 4.314, 20.202], [1.208, 6.032, 25.08], [10.125, 0.89, 22.46], [6.222, 6.036, 22.972], [6.458, 6.026, 25.085], [7.572, 7.779, 24.798], [5.044, 4.278, 24.603], [10.295, 0.779, 24.6], [0.938, 9.535, 22.996], [10.34, 6.031, 26.553], [4.932, 7.836, 22.459], [6.169, 9.506, 22.986], [3.754, 5.915, 22.466], [2.322, 7.783, 24.792], [2.323, 0.782, 24.795], [2.737, 1.458, 16.261], [6.457, 2.525, 25.086], [1.086, 4.3, 18.883], [1.205, 9.532, 25.081], [0.838, 2.532, 22.928], [2.46, 3.203, 15.563], [10.336, 9.532, 26.556], [1.208, 2.531, 25.083], [2.646, 2.531, 26.612], [6.438, 5.202, 14.226], [9.976, 5.509, 18.022], [3.841, 2.613, 22.024], [8.952, 1.096, 20.608], [5.082, 9.527, 26.554], [9.045, 4.276, 26.184], [5.088, 2.527, 26.56], [5.09, 6.031, 26.559], [7.893, 9.528, 26.619], [2.322, 4.281, 24.797], [8.913, 3.102, 16.279], [10.045, 4.205, 22.459], [10.294, 4.277, 24.598], [7.448, 2.549, 21.067], [8.908, 7.277, 20.55], [1.553, 10.252, 18.229], [3.314, 9.874, 14.579], [9.286, 1.139, 14.662], [7.756, 9.488, 20.59], [3.87, 3.178, 13.895], [2.214, 4.362, 17.176], [4.418, 6.749, 17.876], [9.626, 10.165, 15.711], [5.634, 3.841, 14.945], [3.364, 2.426, 20.133], [6.163, 7.18, 17.894], [1.808, 2.256, 19.168], [7.736, 7.02, 14.399], [10.411, 0.928, 19.12], [7.358, 2.694, 19.051], [6.123, 4.329, 21.012], [3.567, 0.578, 20.739], [4.098, 4.742, 15.616], [8.902, 6.026, 22.762], [0.882, 0.492, 20.889], [0.847, 10.04, 15.592], [4.644, 2.432, 19.031], [9.297, 0.361, 17.297], [2.586, 8.291, 16.632], [8.84, 2.513, 22.648], [3.333, 7.119, 14.299], [1.214, 8.62, 13.31], [8.252, 3.919, 17.946], [8.629, 8.822, 15.035], [7.135, 5.831, 18.631], [2.216, 6.16, 21.142], [6.371, 3.7, 16.509], [2.721, 10.115, 16.834], [10.027, 2.956, 18.661], [6.481, 7.289, 16.165], [1.598, 6.39, 19.082], [2.907, 8.638, 13.376], [6.728, 8.683, 18.647], [1.021, 6.149, 15.794], [0.674, 3.04, 14.844], [10.339, 7.597, 19.158]]}, "structure_after_r2SCAN": {"cell_angstrom": [10.5, 10.5, 32.0], "elements": "Si Si O O O O Si Si O Si Si Si O O Si O O O O O Si Si Si O Si Si O O Si Si O Si O O O O O Si Si O O O O O O O O O O O Si O Si O O O Si O O O Si O O O O O O O O Si Si O O O O O Hf Hf Hf O O O Hf O O O O O Hf O Hf O Hf O O O O Hf O O Hf O Hf Hf Hf O O Hf Hf O Hf O O O O O Hf O O O O O Hf Hf Hf O Hf O Hf O O O O O O Hf O O O O O Hf O Hf O O O O Zr O O O W W W W O Zr Zr O O O O O O O O O O O O O Zr O O Zr O W O O O W O O O Zr", "tags": "111011101000100000101010100111110001000011100110010010100101111001100101112111111212122221212121122212221112112222121112212121122211112222221121111111111111111111111111111111111111111111", "positions_angstrom": [[3.948, 2.852, 12.277], [8.075, 1.068, 9.289], [1.932, 5.658, 9.742], [2.651, 1.291, 7.377], [6.359, 2.104, 14.181], [8.033, 1.602, 12.269], [6.484, 1.38, 12.671], [8.625, 1.405, 6.268], [6.884, 7.893, 13.067], [2.862, 2.906, 7.308], [1.826, 6.92, 8.66], [10.411, 3.842, 6.218], [3.464, 8.902, 11.361], [6.499, 3.457, 7.541], [7.624, 4.631, 7.585], [4.256, 3.054, 6.386], [7.015, 5.874, 6.761], [8.949, 10.359, 5.845], [6.287, 10.288, 12.36], [7.37, 8.236, 5.719], [9.248, 0.61, 11.827], [3.783, 0.12, 7.415], [2.438, 4.147, 10.087], [3.461, 9.398, 6.384], [7.297, 9.008, 12.012], [7.291, 8.768, 8.926], [8.755, 1.414, 7.911], [7.22, 4.33, 11.756], [8.749, 4.52, 12.434], [7.928, 3.876, 10.35], [9.037, 3.527, 13.658], [1.489, 1.573, 11.295], [2.096, 7.242, 5.514], [6.136, 8.044, 8.036], [7.091, 1.838, 5.782], [0.203, 1.194, 12.215], [9.135, 4.276, 7.131], [0.604, 6.722, 6.002], [6.324, 7.329, 6.572], [3.176, 3.6, 8.766], [2.742, 1.777, 12.313], [8.812, 9.618, 12.295], [7.418, 2.431, 9.845], [7.843, 4.937, 9.149], [9.776, 2.42, 5.636], [7.303, 8.324, 10.5], [1.68, 8.323, 9.465], [1.421, 3.504, 6.801], [3.222, 7.095, 7.837], [9.436, 3.988, 11.026], [3.409, 7.758, 6.359], [8.639, 8.682, 7.967], [10.504, 6.022, 16.453], [4.869, 7.239, 5.85], [1.817, 0.291, 10.376], [10.0, 7.893, 5.737], [8.78, 8.806, 6.318], [5.322, 2.143, 11.827], [7.026, 10.352, 9.174], [10.483, 7.535, 17.068], [9.773, 2.654, 14.754], [9.204, 5.726, 15.611], [1.356, 2.97, 10.462], [5.224, 0.85, 7.19], [3.758, 9.966, 8.876], [8.983, 6.023, 12.898], [3.516, 4.098, 11.325], [0.204, 5.249, 5.381], [0.657, 6.54, 7.619], [2.704, 9.477, 10.032], [5.748, 2.313, 6.669], [9.296, 0.6, 10.216], [6.618, 2.147, 22.78], [4.134, 9.277, 22.662], [8.345, 2.2, 26.454], [9.38, 9.13, 22.162], [7.866, 5.601, 21.121], [5.328, 3.932, 22.401], [5.44, 0.346, 22.294], [6.746, 7.398, 20.843], [4.582, 10.05, 17.261], [3.095, 5.704, 26.447], [10.47, 7.388, 22.364], [10.787, 2.202, 26.397], [9.904, 9.117, 19.274], [8.347, 5.698, 26.449], [3.088, 9.203, 26.451], [10.74, 7.455, 24.44], [9.491, 7.451, 26.026], [1.343, 7.597, 20.759], [6.904, 9.199, 24.926], [0.944, 4.686, 20.63], [9.492, 0.448, 26.029], [1.463, 5.819, 22.778], [8.018, 3.946, 24.637], [3.86, 7.55, 20.848], [9.034, 3.947, 20.708], [4.239, 0.45, 26.027], [5.491, 0.449, 24.442], [8.02, 0.447, 24.64], [3.12, 6.085, 16.876], [5.491, 7.448, 24.44], [4.239, 7.452, 26.024], [4.241, 3.951, 26.028], [2.709, 9.215, 21.265], [6.816, 0.299, 20.819], [3.366, 3.98, 20.177], [1.655, 5.704, 24.92], [10.534, 0.55, 22.297], [6.645, 5.702, 22.809], [6.905, 5.698, 24.925], [8.019, 7.451, 24.638], [5.491, 3.95, 24.444], [10.742, 0.45, 24.441], [1.398, 9.169, 22.836], [10.788, 5.703, 26.394], [5.357, 7.502, 22.314], [6.622, 9.164, 22.802], [4.158, 5.569, 22.385], [2.769, 7.455, 24.632], [2.77, 0.454, 24.635], [2.955, 1.289, 15.982], [6.904, 2.196, 24.927], [1.316, 3.878, 18.813], [1.652, 9.204, 24.921], [1.277, 2.236, 22.701], [2.64, 3.075, 15.411], [10.783, 9.204, 26.396], [1.656, 2.203, 24.923], [3.094, 2.203, 26.452], [6.593, 5.097, 14.206], [10.312, 5.144, 17.925], [4.304, 2.245, 21.874], [9.307, 0.702, 20.497], [5.53, 9.199, 26.394], [9.492, 3.948, 26.024], [5.536, 2.199, 26.4], [5.537, 5.703, 26.4], [8.34, 9.2, 26.459], [2.77, 3.953, 24.637], [9.211, 2.917, 16.209], [10.464, 3.895, 22.297], [10.742, 3.949, 24.438], [7.852, 2.208, 20.935], [9.282, 7.017, 20.469], [1.84, 10.047, 17.898], [3.457, 9.66, 14.509], [9.431, 1.01, 14.55], [8.164, 9.205, 20.504], [4.098, 3.297, 13.849], [2.469, 3.85, 17.222], [4.866, 6.58, 18.167], [9.806, 10.015, 15.558], [5.817, 3.766, 15.005], [3.722, 2.082, 20.007], [6.6, 6.952, 18.026], [2.097, 1.919, 19.195], [7.933, 6.836, 14.381], [10.803, 0.544, 18.936], [7.666, 2.338, 18.936], [6.526, 3.994, 20.868], [3.943, 0.258, 20.563], [4.34, 4.622, 15.798], [9.333, 5.686, 22.611], [1.252, 0.071, 20.73], [0.998, 9.74, 15.424], [4.912, 2.155, 18.814], [9.564, 0.083, 17.21], [3.06, 8.036, 16.505], [9.278, 2.195, 22.492], [3.59, 6.932, 13.866], [1.327, 8.298, 13.204], [8.539, 3.631, 17.907], [8.764, 8.639, 15.061], [7.597, 5.586, 18.742], [2.688, 5.809, 21.046], [6.707, 3.664, 16.506], [3.071, 9.894, 16.498], [10.315, 2.55, 18.576], [6.83, 6.908, 16.298], [2.106, 6.055, 18.623], [3.031, 8.425, 13.217], [7.228, 8.521, 18.594], [1.453, 5.744, 15.796], [0.862, 2.892, 14.684], [10.674, 7.29, 19.023]]}, "run_times": ["melt and quench of 2 cells with the learned potential PET-MAD, 64 runs (186 atoms): 4,592 to 6,851 s each on 4 vCPUs (AMD EPYC).", "r²SCAN relaxation, 128 runs (186 atoms): 148 to 1,033 s each on 16 vCPUs (AMD EPYC, Intel Xeon).", "HSE06 single point, 4 runs (186 atoms): 611 to 1,264 s each on 16 vCPUs (AMD EPYC, Intel Xeon)."]}